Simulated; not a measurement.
{"formula": "Ag7Zn2Ga2", "space_group": "Imm2", "property": "plasma frequency and Fermi velocity", "method": {"name": "r²SCAN", "program": "The DFT code and BoltzTraP2 26.3.1", "known_error": "In our tests on 28 metals, its plasma frequencies missed the measured ones by 13% in the median and were mostly too high, most of all in the magnets Fe and FeSn, at 1.7 and 2.6 times the measured."}, "notes": ["BoltzTraP2 interpolated the bands from 485 irreducible k-points. The sums over the Fermi surface are at 300 K, without spin–orbit coupling. The plasma frequency is Drude's, unscreened. All electrons are taken to have one mean free path λ, which isn't calculated. Correlations that make electrons heavier are left out."], "values": {"plasma_frequency_eV": 6.51, "rms_fermi_velocity_1e5_m_per_s": 10.2, "resistivity_times_mean_free_path_1e-16_ohm_m2": 12.5, "lowest_plasma_frequency_eV": 5.98, "highest_plasma_frequency_eV": 7.39, "resistivity_times_mean_free_path_along_best_axis_1e-16_ohm_m2": 10.2, "resistivity_times_mean_free_path_along_worst_axis_1e-16_ohm_m2": 14.2}, "structure": {"cell": {"a": 4.401, "b": 11.564, "c": 7.21}, "sites": [["Ag", "2a", 0, 0, 0], ["Ag", "4d", 0, 0.1383, 0.3248], ["Ag", "4d", 0, 0.3444, 0.5432], ["Ag", "4d", 0, 0.3629, 0.1318], ["Zn", "2a", 0, 0, 0.6255], ["Zn", "2b", 0, 0.5, 0.8254], ["Ga", "4d", 0, 0.2065, 0.8365]], "relaxed_in": "r²SCAN", "starting_structure": "a calculated one from the Alexandria database"}, "ground_state": {"method": "r²SCAN", "program": "dft", "energy_above_hull_meV_per_atom": 52, "magnetic_order": "none"}, "notes_on_the_results": {"notes": ["The plasma frequency is 7.39 eV along a, 6.08 along c and 5.98 along b, with a root mean square of 6.51. On their own k-mesh, these sums have 0.26 states per eV and atom at the Fermi level.", "The resistivity times λ is 10.2 × 10⁻¹⁶ Ω m² along a, 14.0 along b and 14.2 along c, with a harmonic mean of 12.5."]}, "run_times": {"this_property": ["r²SCAN single point with band energies, 5 runs (11 atoms, 288 k-points): from 14 s (bands at 77 k-points) to 40 s (bands at 485 k-points) on 16 vCPUs (AMD EPYC), summing to 2.0 min.", "BoltzTraP2, band interpolation and Boltzmann transport, 3 runs (11 atoms, 6 bands): from 13 s (77 irreducible k-points) to 15 s (485 irreducible k-points) on 4 vCPUs (AMD EPYC), summing to 43 s.", "Together these used 35 vCPU-minutes."]}}